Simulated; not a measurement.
{"property": "the formation energy and dipole of a step, from a vicinal face", "crystal": "fcc Rh", "terrace": "(100)", "step": "the step along [010]", "vicinal_face": "(301)", "PBEsol_sizes_ang": {"terraces' width": 5.66, "step's period": 3.77, "step's height": 1.89}, "series": ["The step along [010] on Rh(100), by the terraces' width", "The step along [010] between (100) terraces, on the (301) faces of fcc crystals, by the crystal"], "method": "Plane-wave PAW DFT in VASP 6.6.1, in r²SCAN+rVV10, PBEsol, RPBE and LDA, with the dataset Rh (made for PBE), a cutoff of 400 eV and 0.3 eV of first-order Methfessel–Paxton smearing, from which the energies are extrapolated to none. In rVV10, b is 11.95. PBEsol relaxed the atoms, keeping their symmetry, until no force passed 0.008 eV/Å, with rough real-space projectors and 32 k-points in the whole zone. Each method's energy is a single point on that structure, stretched to the method's own bulk lattice, on 198 k-points in PBEsol and as dense a mesh in the others. Each slab's energy includes a small correction for the truncation of its Ewald sum. The runs have no spin. There is no spin–orbit, zero-point or thermal term. No reconstruction was tried, though some real faces and edges have one.", "definitions": "A vicinal face is a regular staircase of terraces and steps, each one layer high. The step's energy is the face's energy less that of its terraces, for each period or length of step, so it includes the steps' interaction at this spacing. The terraces' part is read from a straight line through the energies of relaxed flat slabs of 4 to 14 layers, whose single points have 1764 k-points, at as many Rh atoms for the area projected on the terrace. That fit, and the mean that gives the terrace's work function, weight the thicker slabs more. The dipole is the fall in the work function from the flat terrace's, times the face's area for each period of step and the vacuum's permittivity, and is positive with its positive end outward. Each slab was cut from the bulk crystal with a centre of inversion, so that its two faces are alike, and no atom is held. Lengths are in Å, and atoms are listed from the outermost in. Neighbours are those within 3.20 Å as cut. An atom's move and the mean change in its distances to them are from the slab as cut. Its d centre is the mean energy of its filled d states, relative to the Fermi level.", "known_errors": "This method missed our check against 13 measured step energies, some of which are free energies at high temperature. r²SCAN+rVV10's median error was 17% (PBEsol 11%, LDA 14%, RPBE 41%), within our mark of 20%, but only 61% of clearly different pairs came in the right order, where we asked for 80%. Its eight values on Cu, Ag, Pt and Pb were all within 20%, and two on TiN(100) within 31%. On Nb(110) it was five times the measured value, whose surface probably held oxygen. Its dipoles were 28% under the measured one on Cu(111), and 76% under on Pt(111). In PBEsol tests, steps' energies on Cu(111), Cu(100), Ru(0001), Mo(110) and Ir(111) stayed within ±1.5% in slabs 16 to 24 Å thick. Al's were up to 17% higher at 18 Å than at 24 Å with a denser k-mesh and wider smearing, and their dipoles were up to 3.5 times as large, or of the other sign. From 24 to 36 Å, four of Al's then stayed within ±3%, though their dipoles still moved by 10 to 28%. One on Ir(110) varied by ±9% from 18 to 30 Å, one on Pb(100) by ±10% from 18 to 24 Å, and one on Pb(111) by ±13% from 18 to 36 Å. On wide terraces of Cu and Ag, a k-mesh 1.7 times as dense each way moved them by 1 to 3%. Relaxing in each method moved those on Cu, Ru, Mo and TiN(100) by at most 0.5%. None of 13 steps found a lower structure when shaken in a cell twice as long.", "step_energy_meV_per_period": {"r²SCAN+rVV10": 456, "PBEsol": 483, "RPBE": 359, "LDA": 516}, "step_energy_meV_per_ang": {"r²SCAN+rVV10": 120.2, "PBEsol": 127.9, "RPBE": 93.3, "LDA": 137.5}, "agreement": "The methods agree on its sign, and their range is 35% of their mean.", "changes_in_PBEsol's_energy_per_period_in_numerical_checks": {"a slab about 13 Å thick in place of 18": "+6 meV (1%)", "a k-mesh about 1.25 times as coarse each way": "-2 meV (0%)", "the two flat slabs of the nearest thicknesses in place of the line through all": "+7 meV (1%)"}, "trial_with_spin": "In r²SCAN+rVV10, on the relaxation's k-mesh and begun with 1 μB on each transition-metal atom, the thinner slab kept up to 0.38 μB on an atom, and changed in energy by -1 meV for each period of step, with its terrace and all that lies beneath.", "vicinal_face's_surface_energy_J_per_m2": {"r²SCAN+rVV10": 3.184, "PBEsol": 3.044, "RPBE": 2.285, "LDA": 3.259}, "vicinal_face's_work_function_eV": {"r²SCAN+rVV10": 4.78, "PBEsol": 4.82, "RPBE": 4.53, "LDA": 5.09}, "step_dipole_debye_per_period": {"r²SCAN+rVV10": 0.248, "PBEsol": 0.235, "RPBE": 0.222, "LDA": 0.23}, "change_in_PBEsol's_dipole_on_the_thinner_slab": "-0.013 debye (5%)", "in_PBEsol": {"missing_neighbours_per_period_beyond_the_terraces'": 2.0, "estimate_from_the_terrace's_energy_and_square_roots_of_neighbour_counts_meV_per_period": 706, "fall_in_the_step's_energy_by_relaxation_meV_per_period": 77, "slab": {"face": "(301)", "atoms": {"Rh": 29}, "thickness_in_the_terrace's_layers": 9.7, "cell_ang": [[3.774, 0.0, 0.0], [0.0, 5.967, 0.0], [0.0, 0.0, 28.7]], "upper_face's_atoms_that_lack_neighbours": ["Rh at 0.00 1.17 22.55; 6 neighbours; moved by +0.00 -0.03 -0.16; bonds -2.7%; d centre -2.18 eV", "Rh at 1.89 5.39 22.01; 8 neighbours; moved by +0.00 +0.02 -0.10; bonds -1.5%; d centre -2.47 eV", "Rh at 0.00 3.59 21.48; 9 neighbours; moved by +0.00 +0.01 -0.03; bonds -0.7%; d centre -2.60 eV", "Rh at 1.89 1.81 20.94; 11 neighbours; moved by +0.00 +0.02 +0.02; bonds -0.7%; d centre -2.99 eV"]}}, "terrace's_surface_energy_J_per_m2": {"r²SCAN+rVV10": 3.018, "PBEsol": 2.847, "RPBE": 2.15, "LDA": 3.044}, "terrace's_work_function_eV": {"r²SCAN+rVV10": 5.19, "PBEsol": 5.22, "RPBE": 4.89, "LDA": 5.48}, "bulk_lattices_ang": {"r²SCAN+rVV10": {"a": 3.795}, "PBEsol": {"a": 3.774}, "RPBE": {"a": 3.848}, "LDA": {"a": 3.754}}, "run_times": ["r²SCAN+rVV10 fit of a bulk lattice, in VASP (1 atoms): 94 s on 16 vCPUs (AMD EPYC).", "PBEsol fit of a bulk lattice, in VASP (1 atoms): 28 s on 16 vCPUs (Intel Xeon).", "RPBE fit of a bulk lattice, in VASP (1 atoms): 28 s on 16 vCPUs (AMD EPYC).", "LDA fit of a bulk lattice, in VASP (1 atoms): 46 s on 16 vCPUs (AMD EPYC).", "PBEsol relaxation of a slab, in VASP, 13 runs (4 to 29 atoms): 57 to 825 s each on 16 vCPUs (AMD EPYC, Intel Xeon).", "r²SCAN+rVV10 single point of a slab, in VASP, 14 runs (4 to 29 atoms): 177 to 1,795 s each on 16 vCPUs (AMD EPYC, Intel Xeon).", "PBEsol single point of a slab, in VASP, 14 runs (4 to 29 atoms): 65 to 1,291 s each on 16 vCPUs (AMD EPYC, Intel Xeon).", "RPBE single point of a slab, in VASP, 12 runs (4 to 29 atoms): 51 to 907 s each on 16 vCPUs (AMD EPYC).", "LDA single point of a slab, in VASP, 12 runs (4 to 29 atoms): 69 to 1,126 s each on 16 vCPUs (AMD EPYC, Intel Xeon)."]}